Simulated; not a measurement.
{"film": "amorphous In–Ga–Mg oxide (In:Ga:Mg = 1:1:1)", "defect": "one added H", "series": "Added H atoms in amorphous In–Ga–Mg oxide (In:Ga:Mg = 1:1:1), from site to site", "method": "Plane-wave PAW DFT in our DFT code, at the one k-point (¼, ¼, ¼) and at the film's own fixed lattice. r²SCAN found the structures, with the middle of a smooth cutoff at 330 eV in the searches and then at 540 eV. HSE06, DD-PBE0 and HISS are single points at those structures, at 510 eV. DD-PBE0 has 1/ε∞ = 0.3 of exact exchange, by the film's calculated ε∞, and HISS is a double range-separated hybrid. An even number of electrons was relaxed without spin, and then tested for a lower magnetic state in r²SCAN, but in the hybrids only at saddles with a narrow gap. \"HSE06, relaxed\" is no single point, but has each structure converged again in HSE06. At each charge DFT relaxed starting structures about the site, and for a full shell that stayed there a learned potential proposed more. The lowest form at the site was taken, which needn't be the lowest in the cell. Where hops were searched, it then settled, step by step, into any lower minimum that it reaches with its electrons kept, either over less than 0.2 eV or, if that minimum is no hop away, by a way no higher than its lowest hop. Values are for the settled form unless they say otherwise. H was searched throughout one sphere, of radius 3.5 Å about an O, so its forms lie at different places. At +1 it's a hydroxyl. At −1 it was searched as H⁻ on metal, and separately as a hydroxyl beside two electrons that metals trap within 4.2 Å of the H, and a level takes the lower of those in each method unless it says otherwise. That second search mostly began by drawing two metals together as the O between them made way, or by making room for a lone pair on any Sn, Sb or Ge. It had no learned potential, hops or settling, so how fast its form arises is unknown, and charge 0 wasn't started from it. A formation energy has the Fermi level at the conduction edge, counts O from ½O₂ and H from ½H₂ at rest, and has Kumagai and Oba's correction for a charge's images. A level (q/q′) is the Fermi level at which those charges tie. Levels are counted from the same method's conduction edge in the perfect cell, with its atoms at rest, so a negative one is in the gap and a positive one in the band. That edge is at Γ, from a 2×2×2 mesh. Electrons that spread over more than a quarter of the atoms are the band's, and give no value. Atoms' shares and charges, lengths and harmonic wavenumbers are r²SCAN's. A free energy adds the ideal gas and three modes for each atom that comes or goes, and no other change in the film's vibrations or edges. To see whether the glass itself had relaxed, each full shell's form was undone, with any missing O put back in the best of up to 25 holes. A form one hop away wasn't, and may include such a gain. It's the end of one of the lowest few hops, and others may end lower. A metal counts as bonded to O and to H within 2.65 and 2.45 Å for In, 2.35 and 2.2 Å for Ga and 2.65 and 2.45 Å for Mg. A bond to O is broken or made if it passes that by 0.15 Å on both sides. Coordinates are in Å from the O, the vacant site, the H or the middle of two H.", "film's_making": "The film is modelled by 6 cubic and periodic cells of 154 atoms, with no surface and no hydrogen of their own. They're fully oxidised (In at +3, Ga at +3, Mg at +2), so no cation dopes them, and they have no carriers. A learned potential cooled each from a melt, at 30 K/ps from 1,900 to 700 K, at no pressure. Its cations began mixed at random, and cells so small can't show whether they would separate. r²SCAN relaxed the cells to zero pressure, though a cube keeps a shear stress, mostly of 1 to 2 GPa, and aged them: it put a vacancy (neutral, and +2) or a proton at each O, or a hydride beside each metal atom, relaxed, undid that and relaxed again, and kept forms that were over 0.04 eV lower with no O–O or metal–metal bond. A wider search can still find lower ones. A sputtered or ALD film isn't made so, and its structure may differ.", "known_errors": "A random sample of defects was repeated, across some tens of amorphous oxides of In or Sn with various other cations. At the same structures, 34 r²SCAN levels differed in VASP by 0.03 eV, and 70 formation energies by 0.05 (root mean squares; 2 and 4% of the gap). From each method's conduction edge, 136 levels lay on average 0.53 eV higher in r²SCAN than in the RPA with G₀W₀'s edge, and 0.38 higher in HSE06 (20 and 14% of G₀W₀'s gap). DD-PBE0's and HISS's differed from the RPA's by 2 and 4% of it (root mean squares), though their gaps are 19 and 23% wider. None of those was a one-electron level, or that of a hydroxyl's own search. At 16 sites in ten oxides with other cations than In, Ga and Zn, about 50% more starts were added to r²SCAN's search for a hydroxyl at −1. Fourteen kept their energy within 0.05 eV. One came out 0.09 eV higher, and one 0.74 lower, which lowers its level by about a third of r²SCAN's gap. The following tests are of the same methods in amorphous In–Ga–Zn oxides. At 34 sites r²SCAN's search was repeated with twice the effort and another seed. Of their 60 forms, 49 kept their energy within 0.05 eV. Seven came out lower, by up to 0.4 eV (about 30% of r²SCAN's gap), and four higher, by up to 0.75. Forms in five compositions were relaxed again in cells eight times as large, in r²SCAN at the lower cutoff and with no new search. Some bare vacancies then gave their electrons to the band, and fell by 0.4 to 1.5 eV (30% of r²SCAN's gap or more), so the small cell can hold forms that a film wouldn't. They were all three neutral ones whose filled level lay within 0.3 eV of the conduction edge, three of 13 from there to 0.7, and seven of nine at +1 within 0.6, but none of 13 deeper forms. With electrons kept at the defect, 39 levels moved by 0.05 eV (root mean square; 4% of that gap), and 81 formation energies by 0.06, but 20 others, in which more than five atoms move over 0.5 Å, by 0.18 (15%). Those tests were made before the hydroxyl was searched at −1. With about twice the starts its energy stayed within 0.05 eV at 17 of 24 sites, fell at six, by up to 0.3 eV (about 25% of r²SCAN's gap), and rose at one, by 0.4. A site then also starts from the whole cell's other minima, which lowered about one in eight, by a median of 0.3 eV and up to 1.2. Others may be missed by as much. In cells eight times as large, 20 forms with two electrons trapped beside one H were relaxed again too. Five of the nine whose filled level lay over r²SCAN's conduction edge or within 0.3 eV of it gave them to the band, but none of 11 deeper ones. With their electrons kept, their levels moved by 0.05 eV (root mean square; 3% of r²SCAN's gap). With the hydroxyl, 13 r²SCAN levels differed in VASP by 0.02 eV (2% of the gap), and 11 lay on average 0.57 eV over the RPA's, HSE06's 0.36 over, DD-PBE0's 0.04 under and HISS's 0.06 over (19, 12, 1 and 2% of G₀W₀'s gap). The correction for images puts its whole charge at the H, which by a model of two point charges lowers its level by about 0.02 eV.", "lab_check": "Nothing that this method gives for defects in this film has been checked against measurements. Against six measured amorphous oxides with Sn or Mg, HSE06's gaps were on average 31% too narrow, and HISS's and DD-PBE0's 12 and 15% off (root mean squares). What follows is of the same method in oxides of In, Ga and Zn alone. We found no measured thermodynamic level or formation energy of this defect in an amorphous film, so those and their trends with composition are unchecked. r²SCAN and HSE06 make H a shallow donor in crystalline ZnO, In₂O₃ and β-Ga₂O₃, as H or muonium is observed to be, while DD-PBE0 and HISS put its (+1/−1) level 0.3 eV under β-Ga₂O₃'s conduction edge. In dense amorphous InGaZnO₄ each method makes the lowest H⁺ stabler than the lowest H⁻ up to the conduction edge, in all eight cells, and in HSE06 no neutral atom was stable at any of 58 sites, as measured carriers and muons imply. A hydroxyl beside two trapped electrons, which was searched after that check, is stabler than the cell's lowest H⁺ at the edge in one of them in DD-PBE0 and HISS, and in none in r²SCAN or HSE06. With no bar set, H⁻'s filled level there (at the 50 or so sites where it stood out from the valence band) was on average 27% shallower in HSE06 than a measured state that grows with H but may be OH's, and 3 to 6% deeper in HISS and DD-PBE0. Five of hydrogen's harmonic wavenumbers in crystalline ZnO and In₂O₃ were 5.3% from measured ones in r²SCAN (root mean square, with the stretches' anharmonicity taken out), which just misses our bar of 5%. HSE06's gap of amorphous InGaZnO₄ is 21% under measured ones, and DD-PBE0's and HISS's are 8 to 9% over.", "cell": {"atoms": "In22 Ga22 Mg22 O88", "side_Å": 12.42, "film's_density_g/cm³": 5.2}, "site": "cell 6, site 144, an O that was chosen at random, apart from its cell's others", "cell's_gap_eV": {"r²SCAN": 1.78, "HSE06": 2.81, "DD-PBE0": 3.99, "HISS": 3.75, "HSE06, relaxed": 2.9}, "calculated_static_permittivity_in_the_correction": 12.0, "charges": [{"charge": "+1", "starting_structures": "58, of which 9 went to another place or bonding", "hydrogen_is": "a hydroxyl", "hydrogen": [{"nearest_O_Å": 0.978, "next_O_Å": 2.0, "between_those_O_Å": 2.96, "nearest_O's_metals": "Mg at 2.04 Å (4 O), In at 2.19 Å (6 O), In at 2.51 Å (7 O)", "Bader_charge_e": 0.58}], "from_the_chosen_site_Å": 3.65, "film's_change": {"furthest_move": "In by 1.17 Å", "move_over_0.5_Å": "2 In, 1 Mg and 3 O", "bonds_broken": "2 In–O and 2 Mg–O", "bonds_made": "3 In–O, 1 Ga–O and 1 Mg–O"}, "atoms_within_3.5_Å_xyz": "H 0.00 0.00 0.00; O -0.04 0.91 0.35; O 0.37 -1.62 -1.11; Mg 1.94 1.25 -0.03; In -1.86 1.77 -0.53; O -0.68 -1.46 2.14; O 2.68 -0.49 0.08; Ga -0.84 -1.08 -2.42; In -0.29 -2.74 0.53; In -1.29 0.44 2.47; O -2.25 -0.05 -1.79; O -2.82 0.53 0.93; Ga 2.32 -1.65 -1.24; O 0.09 0.34 -3.25; Mg -3.10 -1.05 -0.32; O -0.39 2.91 -1.89", "H's_wavenumbers_cm⁻¹": [3498, 1005, 798], "formation_energy_eV": {"r²SCAN": -0.33, "HSE06": -0.3, "DD-PBE0": 0.12, "HISS": -0.12, "HSE06, relaxed": -0.27}, "of_which_the_images'_correction_in_r²SCAN_eV": 0.07}, {"charge": "0", "searched_without": "any start from the hydroxyl beside trapped electrons, which with one electron may be a form too, and the lowest", "starting_structures": "2, of which 1 gave electrons to the conduction band", "hydrogen_is": "H on metal", "hydrogen": [{"nearest_O_Å": 2.132, "its_metals": "Mg at 2.31 Å (5 O), Mg at 2.39 Å (5 O)", "Bader_charge_e": -0.13}], "from_the_chosen_site_Å": 2.89, "film's_change": {"furthest_move": "O by 0.05 Å"}, "formation_energy_eV": {"r²SCAN": 2.13, "HSE06": 2.31, "DD-PBE0": 2.32, "HISS": 2.35, "HSE06, relaxed": 2.31}}, {"charge": "−1", "searched_as": "H⁻ on metal", "starting_structures": "45, of which 7 went to another place or bonding and 3 gave electrons to the conduction band", "hydrogen_is": "H on metal", "hydrogen": [{"nearest_O_Å": 2.464, "its_metals": "Ga at 1.76 Å (5 O), Mg at 2.08 Å (5 O), Mg at 2.17 Å (5 O)", "Bader_charge_e": -0.63}], "from_the_chosen_site_Å": 3.37, "film's_change": {"furthest_move": "O by 0.33 Å"}, "atoms_within_3.5_Å_xyz": "H 0.00 0.00 0.00; Ga -0.97 -1.28 0.70; Mg 1.76 0.29 -1.07; Mg 0.72 0.35 2.01; O -1.28 0.46 2.06; O 0.54 -1.74 1.80; O 0.44 -0.16 -2.59; O 2.42 0.22 1.06; O -0.67 -2.42 -0.93; O -2.60 -0.75 -0.20; In -1.87 -1.10 -2.11; O 0.86 2.57 -1.41; O 2.41 -1.66 -1.00; Mg -0.27 1.64 -2.73; O 0.50 2.43 2.09; O -2.15 1.20 -2.16; In 2.47 -1.91 1.06; O -1.75 2.89 0.20; Ga -1.38 2.41 1.99", "H's_wavenumbers_cm⁻¹": [1340, 972, 884], "highest_filled_Kohn–Sham_level_with_over_8%_on_H,_where_near_or_over_the_valence_edge_eV": {"r²SCAN": -1.25, "HSE06": -2.09, "DD-PBE0": -3.21, "HISS": -2.84, "HSE06, relaxed": -2.17}, "formation_energy_eV": {"r²SCAN": 1.0, "HSE06": 0.84, "DD-PBE0": 0.31, "HISS": 0.43, "HSE06, relaxed": 0.8}, "of_which_the_images'_correction_in_r²SCAN_eV": 0.14, "to_add_for_a_free_energy_eV": {"for its H, against 0.05 bar of H₂": {"100 °C": 0.32, "250 °C": 0.44}}}, {"charge": "−1", "searched_as": "a hydroxyl beside two trapped electrons", "starting_structures": "94, of which 27 gave electrons to the conduction band, 21 went to another place or bonding and 9 trapped their charge elsewhere in the film", "hydrogen_is": "a hydroxyl", "hydrogen": [{"nearest_O_Å": 0.971, "next_O_Å": 2.03, "between_those_O_Å": 2.99, "nearest_O's_metals": "Ga at 2.05 Å (5 O), Mg at 2.06 Å (6 O), Mg at 2.29 Å (6 O), In at 2.47 Å (5 O)", "Bader_charge_e": 0.59}], "trapped_electrons": {"of_the_highest_filled_level": "In with 3 O has 24% (and gains 0.83 e), In with 5 O has 9% (and gains 0.31 e)", "closest_of_those_metals": "In–In at 2.91 Å, against 3.25 in the perfect film"}, "from_the_chosen_site_Å": 2.14, "film's_change": {"furthest_move": "O by 2.79 Å", "move_over_0.5_Å": "3 O and 1 In", "bonds_broken": "3 In–O and 2 Mg–O", "bonds_made": "3 Mg–O"}, "atoms_within_3.5_Å_xyz": "H 0.00 0.00 0.00; O 0.47 -0.85 -0.04; O -1.12 1.67 0.28; O -0.81 -0.76 2.16; O 1.41 1.59 -1.38; Mg 1.25 -0.81 2.11; Ga -0.55 -2.36 0.89; Ga -0.91 1.25 2.09; Mg 2.29 -0.85 -1.00; In -1.03 -1.72 -1.81; O 0.97 1.23 2.21; Ga 0.15 2.68 -0.63; O -1.42 0.30 -2.35; Mg 0.44 0.68 -2.78; O 1.01 -1.21 -2.64; In -3.05 -0.53 -0.09; O 2.96 -1.01 1.19", "H's_wavenumbers_cm⁻¹": [3601, 934, 850], "trapped_electrons'_Kohn–Sham_level_eV": {"r²SCAN": -0.78, "HSE06": -1.37, "DD-PBE0": -2.39, "HISS": -1.88, "HSE06, relaxed": -1.44}, "formation_energy_eV": {"r²SCAN": 0.5, "HSE06": 0.22, "DD-PBE0": -0.26, "HISS": -0.03, "HSE06, relaxed": 0.18}, "of_which_the_images'_correction_in_r²SCAN_eV": 0.12, "relaxed_at_+1,_in_r²SCAN_at_the_lower_cutoff": {"over_the_form_given_at_+1_eV": 0.95, "film's_furthest_atom_from_its_first_place_Å": 2.54}}], "level_(+1/−1)_from_the_conduction_edge_eV": {"r²SCAN": 0.41, "HSE06": 0.26, "DD-PBE0": -0.19, "HISS": 0.04, "HSE06, relaxed": 0.23}, "that_level_with_each_form_at_−1_eV": {"searched as H⁻ on metal": {"r²SCAN": 0.66, "HSE06": 0.57, "DD-PBE0": 0.1, "HISS": 0.28, "HSE06, relaxed": 0.53}, "searched as a hydroxyl beside two trapped electrons": {"r²SCAN": 0.41, "HSE06": 0.26, "DD-PBE0": -0.19, "HISS": 0.04, "HSE06, relaxed": 0.23}}, "stable_charge_at_the_conduction_edge,_before_any_hop": {"r²SCAN": "+1", "HSE06": "+1", "DD-PBE0": "−1", "HISS": "+1", "HSE06, relaxed": "+1"}, "those_methods_agree_on_it": false, "notes": ["At charge +1, it settled outside the places or the bonding that were searched, and the values are for where it went.", "At charge +1, the film doesn't go back once the defect is undone, but in r²SCAN stays 0.14 eV over where it began."], "note_on_the_runs": "A run of rough relaxations has up to four, with the time of all and the steps of the longest.", "run_times": ["rough r²SCAN relaxations of a search, in our DFT code, 59 runs (154 to 155 atoms): 62 to 1,580 s each on 4 vCPUs (AMD EPYC, Intel Xeon).", "relaxations with a learned potential, and not DFT, 2 runs (155 atoms): 7 s each on one shared H100.", "r²SCAN relaxation and single point, in our DFT code, 6 runs (154 to 155 atoms): 164 to 405 s each on 8 vCPUs (AMD EPYC, Intel Xeon).", "single points in HSE06, DD-PBE0, HISS, with the search for lower states, in our DFT code, 5 runs (154 to 155 atoms): 39 to 96 s each on one H100.", "HSE06 relaxation and single point, in our DFT code, 5 runs (154 to 155 atoms): 22 to 42 s each on one H100.", "r²SCAN force constants by finite differences, in our DFT code, 3 runs (155 atoms): 189 to 459 s each on 8 vCPUs (AMD EPYC, Intel Xeon).", "the molecule H₂ in each method, in our DFT code (2 atoms): 104 s on 8 vCPUs (AMD EPYC).", "single points in r²SCAN, HSE06, DD-PBE0, HISS, with the search for lower states, in our DFT code (154 atoms): 106 s on one H100.", "single points in HSE06, with the search for lower states, in our DFT code (154 atoms): 34 s on one H100."]}